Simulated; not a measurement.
{"formula": "AgInI2", "space_group": "C2/m", "property": "band gap", "method": {"name": "HSE06, without phonons or spin–orbit coupling, but for the values that name the coupling", "program": "dft", "known_error": "In our tests on 80 compounds of Cu or Ag, HSE06 missed the measured gap by 0.35 eV on average, and was usually too narrow."}, "notes": ["The change that spin–orbit coupling makes to the gap is from HSE06 made self-consistent with it.", "Coordinates of k are in the reciprocal axes of the conventional cell."], "values": {"band_gap_eV": 2.3, "gap_type": "direct", "valence_top_at": "zone-boundary point k = (1, 0, 0)", "conduction_bottom_at": "zone-boundary point k = (1, 0, 0)", "least_direct_gap_eV": 2.3, "band_gap_with_spin_orbit_eV": 2.22, "least_direct_gap_with_spin_orbit_eV": 2.22}, "structure": {"cell": {"a": 16.354, "b": 4.685, "c": 8.879, "beta": 119.96}, "sites": [["Ag", "4i", 0.0985, 0, 0.1314], ["In", "4i", 0.3888, 0, 0.4849], ["I", "4i", 0.0417, 0, 0.7696], ["I", "4i", 0.2889, 0, 0.7316]], "relaxed_in": "r²SCAN+rVV10", "starting_structure": "a calculated one from the Alexandria database"}, "ground_state": {"method": "r²SCAN+rVV10", "program": "dft", "energy_above_hull_meV_per_atom": 84, "band_gap_eV": 1.9, "band_gap_with_spin_orbit_eV": 1.83, "magnetic_order": "none"}, "run_times": {"this_property": ["HSE06 single point with band energies (8 atoms, 36 k-points, bands at 4 k-points): 36 s on 16 vCPUs (Intel Xeon).", "HSE06 single point (8 atoms, 16 k-points): 10 s on 16 vCPUs (Intel Xeon).", "HSE06+SOC single point (8 atoms, 16 k-points): 68 s on 16 vCPUs (Intel Xeon).", "Together these used 30 vCPU-minutes."]}}